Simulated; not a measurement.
{"formula": "Ta4Cr3Fe", "space_group": "Pmmm", "property": "magnetic ground state among collinear orders", "method": {"name": "r²SCAN", "program": "dft", "known_error": "On metals of V to Ni other than oxides and halides in our tests, it told rightly whether a magnet has a net moment or is an antiferromagnet in 82 of 96, made strong magnets' net moments 14% too large on average, and gave moments to 13 of 22 that have no magnetic order. Its competing phases and elements may have used any of our builds. Put on one zero, their energies agreed within 0.13 meV per atom in nine of ten, but about one magnetic run in fifty ended in another state."}, "notes": ["The moments are spins alone, and a site's is that within a sphere whose radius is about 0.4 of its atom's shortest bond.", "A label such as Ta1 counts that element's sites, in the structure's order.", "The values with spin–orbit coupling rest on a further run, with no atom moved and the spins started along c. All the others leave it out.", "Moments that are too large can reverse the polarisation's sign, as they do in iron.", "r²SCAN puts the magnetic metals Cr, Fe and Co too low in energy beside many of their compounds, so one that has been made can seem unstable, most of all where that element is among its competing phases.", "In our tests r²SCAN made most magnetic metals' net moments too large, a few by over half. A weak moment can be several times too large, and even a large one may not be real."], "caution": "Some of these results are doubtful; see the notes after them.", "structure": {"cell": {"a": 3.083, "b": 4.355, "c": 8.689}, "sites": [["Ta", "1a", 0, 0, 0], ["Ta", "1c", 0, 0, 0.5], ["Ta", "2r", 0, 0.5, 0.2529], ["Cr", "1f", 0.5, 0.5, 0], ["Cr", "2s", 0.5, 0, 0.2518], ["Fe", "1h", 0.5, 0.5, 0.5]], "relaxed_in": "r²SCAN", "starting_structure": "a calculated one from the Alexandria database"}, "values": {"magnetic_order": "ferrimagnetic", "kind_of_order_is_decided_in_this_method": true, "net_moment_μB_per_formula_unit": 1.48, "magnetisation_T": 0.15, "site_moments_μB": {"Ta1": -0.21, "Ta3": -0.11, "Cr1": 1.16, "Cr2": 0.76, "Fe": -0.8}, "spin_polarisation_at_fermi_level_percent": -58, "with_spin_orbit": {"sizes_of_spin_moments_μB": {"Ta": {"from": 0.01, "to": 0.21}, "Cr": {"from": 0.76, "to": 1.18}, "Fe": 0.82}, "net_spin_moment_μB_per_formula_unit": 1.49}, "without_it_on_the_same_k_points": {"sizes_of_spin_moments_μB": {"Ta": {"from": 0.01, "to": 0.21}, "Cr": {"from": 0.74, "to": 1.13}, "Fe": 0.8}, "net_spin_moment_μB_per_formula_unit": 1.34}, "list_of_orders": [{"order": "the ground state's order (spins opposed in all of the Cr2–Fe pairs at 3.06 Å, none of the Cr1–Cr1 pairs at 3.09 Å, none of the Cr2–Cr2 pairs at 3.09 Å, none of the Fe–Fe pairs at 3.09 Å and all of the Cr1–Fe pairs at 4.34 Å)", "energy_meV_per_magnetic_atom": -3.8}, {"order": "parallel spins (1.0 μB on Fe)", "energy_meV_per_magnetic_atom": 0}, {"order": "spins opposed in none of the Cr1–Cr1 pairs at 3.09 Å, none of the Fe–Fe pairs at 3.09 Å and all of the Cr1–Fe pairs at 4.34 Å (0.8 μB on only 1/3 of the Cr and 1.1 μB on Fe)", "energy_meV_per_magnetic_atom": 1.0}]}, "ground_state": {"method": "r²SCAN", "program": "dft", "energy_above_hull_meV_per_atom": 68}, "notes_on_the_results": {"notes": ["By their coarse meshes of k-points, the list's energies can be several meV off.", "The polarisation is averaged over about 0.1 eV, and is negative since it favours the minority spin.", "Spins are opposed in all of the Cr2–Fe pairs at 3.07 Å and in none of the Cr1–Cr1 pairs at 3.08 Å.", "This is the lowest state found from 30 collinear starts. The list's distances and energies, per Cr or Fe atom, are from rougher runs with fewer k-points, on the structure relaxed from parallel spins. With the two compared states relaxed and with the full k-points, this state lies 4.3 meV per Cr or Fe atom below parallel spins. The list leaves out further states, from +3.5 up."]}}